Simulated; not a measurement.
{"formula": "La3Ag2Ga", "space_group": "P-3m1", "property": "a calculation that gave no result", "of": {"calculation": "magnetocrystalline anisotropy", "settings": {"functional": "r2SCAN", "self-consistent": false}}, "method": {"name": "magnetocrystalline anisotropy, for the crystal as relaxed in r²SCAN", "program": "dft"}, "caution": "The crystal's structure or ground state is in some doubt; see the notes after the results.", "structure": {"cell": {"a": 5.38, "c": 13.201}, "sites": [["La", "2c", 0, 0, 0.2477], ["La", "2d", "1/3", "2/3", 0.0834], ["La", "2d", "1/3", "2/3", 0.5868], ["Ag", "1a", 0, 0, 0], ["Ag", "1b", 0, 0, 0.5], ["Ag", "2d", "1/3", "2/3", 0.3362], ["Ga", "2d", "1/3", "2/3", 0.8341]], "relaxed_in": "r²SCAN", "starting_structure": "a calculated one from the Alexandria database"}, "ground_state": {"method": "r²SCAN", "program": "dft", "energy_above_hull_meV_per_atom": 19, "magnetic_order": "ferromagnetic", "kind_of_order_is_decided_in_this_method": false}, "notes_on_the_results": {"notes": ["The anisotropy is not settled, since the spins' response to spin–orbit coupling could not be solved.", "The remaining notes are on the crystal's structure and ground state.", "The magnetic order is undecided, since the lowest states are too close to rank with confidence. DFT often gives a metal weak moments that the real one lacks, so this one's may not be real."]}, "run_times": {"this_calculation": ["r²SCAN single point with force-theorem magnetic anisotropy, stopped by an error (12 atoms, 144 k-points, spin-polarised): 47 s on 16 vCPUs (Intel Xeon)."]}}